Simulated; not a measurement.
{"material": "amorphous Nb₀.₆Ga₀.₄O₂.₁ on 4H-SiC", "family": "amorphous insulators on GaN and silicon carbide", "design": {"channel": "4H-SiC", "host": "Nb", "guest": "Ga", "share": 0.4, "nitrogen": 0}, "what": "one periodic stack of amorphous Nb₀.₆Ga₀.₄O₂.₁ and 4H-SiC(0001), with two interfaces", "formula": "Ga13Nb19C120H24O79Si120", "method": "Quenched from the melt with the learned potential PET-MAD, and partly relaxed in r²SCAN with the channel's inner planes held. The barriers use this stack's line-up, HSE06 edges for the channel, and dielectric-dependent PBE0 edges for the vibrating glass. The channel is two mirrored halves, whose backs are capped with hydrogen and face each other across a gap.", "check_against_measurements": {"summary": "Barriers for holes were compared with 18 photoemission values from three groups, mostly of simple oxides on GaN. A change of insulator within one group's values was 0.63 eV off, against 1.03 eV for predicting no change, but among the metal oxides alone it was hardly better than predicting no change. Barriers for electrons failed the same check (1.6 eV off, no better than no change), and oxynitrides, the interface's own dipole and the other properties are unchecked.", "properties": {"barrier for holes": {"bar": "missed, with an error in a change of 0.63 eV, where 0.5 was allowed and predicting no change gives 1.03", "least_change_taken_as_resolved": "0.65 eV"}}, "failed": {"barrier for electrons": "an error in a change of 1.63 eV, against a bar of 0.50 and 1.60 for predicting no change"}}, "known_limit": "Against 12 measured cases on GaN and SiC, ten of this method's conduction edges were within about 0.8 eV, as often high as low. MgO's was about 3 eV too low, and that of an oxide of Al and Ti 1.5 eV too high. So a change in the barrier for electrons between insulators was no better than predicting none.", "caveats": ["By our own rule, a cell is partly crystallised if its cations' strongest Bragg peak is over half a perfect crystal's. Glassy ones have 0.15 to 0.4 of it, and some lie between.", "The hybrid's gaps of these glasses can miss those of real films by about 2 eV either way. Silica's is 9.9 eV against a measured 8.9 (Afanas'ev and Stesmans, 2000), and MgO's barriers on GaN are 2.3 eV for holes and 0.1 for electrons, against a measured 1.2 and 2.8 (Supardan and colleagues, 2019)."], "quench_ps": 14.1, "partly_crystallised": false, "strongest_bragg_peak_of_the_cations": 0.309, "barriers_ev": {"electrons": 0.022, "holes": 2.394}, "r2scan_gap_at_one_k_point_ev": 0.827, "largest_force_left_ev_angstrom": 0.222, "structure_from_learned_potential": {"lattice_angstrom": [[9.228, 5.328, 0.0], [-9.228, 5.328, 0.0], [0.0, 0.0, 48.902]], "sites_fractional": [["Si", 0.0002, 0.5079, 0.5588], ["Si", 0.167, 0.8382, 0.5596], ["Si", 0.9987, 0.0037, 0.5595], ["Si", 0.166, 0.3357, 0.5596], ["Si", 0.3286, 0.6695, 0.5602], ["Si", 0.3333, 0.166, 0.5597], ["Si", 0.4938, 0.4983, 0.5623], ["Si", 0.6617, 0.834, 0.5586], ["Si", 0.4987, 0.998, 0.5613], ["Si", 0.6662, 0.3392, 0.5605], ["Si", 0.8331, 0.6731, 0.5602], ["Si", 0.8282, 0.1642, 0.5607], ["C", 0.1651, 0.6711, 0.5465], ["C", 0.3351, 0.001, 0.5471], ["C", 0.1664, 0.1693, 0.5471], ["C", 0.331, 0.5022, 0.5481], ["C", 0.4962, 0.834, 0.5466], ["C", 0.4991, 0.3356, 0.548], ["C", 0.6624, 0.6654, 0.5484], ["C", 0.8312, 0.0012, 0.5468], ["C", 0.6641, 0.1686, 0.549], ["C", 0.8317, 0.5046, 0.5471], ["C", 0.9997, 0.8376, 0.5475], ["C", 0.9969, 0.3348, 0.5485], ["Si", 0.1667, 0.6677, 0.5085], ["Si", 0.334, 0.9999, 0.5088], ["Si", 0.1667, 0.1671, 0.5087], ["Si", 0.3333, 0.5004, 0.5092], ["Si", 0.4989, 0.8335, 0.5086], ["Si", 0.5, 0.334, 0.5092], ["Si", 0.6654, 0.6657, 0.5093], ["Si", 0.8331, 0.0004, 0.5086], ["Si", 0.6658, 0.1667, 0.5094], ["Si", 0.8328, 0.5009, 0.5087], ["Si", 1.0, 0.834, 0.5088], ["Si", 0.9994, 0.3333, 0.5091], ["C", 0.1667, 0.5, 0.4961], ["C", 0.3333, 0.8333, 0.4961], ["C", 0.1667, 1.0, 0.4961], ["C", 0.3333, 0.3333, 0.4961], ["C", 0.5, 0.6667, 0.4961], ["C", 0.5, 0.1667, 0.4961], ["C", 0.6667, 0.5, 0.4961], ["C", 0.8333, 0.8333, 0.4961], ["C", 0.6667, 1.0, 0.4961], ["C", 0.8333, 0.3333, 0.4961], ["C", 0.0, 0.6667, 0.4961], ["C", 0.0, 0.1667, 0.4961], ["Si", 0.1667, 0.5, 0.4574], ["Si", 0.3333, 0.8333, 0.4574], ["Si", 0.1667, 1.0, 0.4574], ["Si", 0.3333, 0.3333, 0.4574], ["Si", 0.5, 0.6667, 0.4574], ["Si", 0.5, 0.1667, 0.4574], ["Si", 0.6667, 0.5, 0.4574], ["Si", 0.8333, 0.8333, 0.4574], ["Si", 0.6667, 1.0, 0.4574], ["Si", 0.8333, 0.3333, 0.4574], ["Si", 0.0, 0.6667, 0.4574], ["Si", 0.0, 0.1667, 0.4574], ["C", 0.1667, 0.6667, 0.4445], ["C", 0.3333, 0.0, 0.4445], ["C", 0.1667, 0.1667, 0.4445], ["C", 0.3333, 0.5, 0.4445], ["C", 0.5, 0.8333, 0.4445], ["C", 0.5, 0.3333, 0.4445], ["C", 0.6667, 0.6667, 0.4445], ["C", 0.8333, 0.0, 0.4445], ["C", 0.6667, 0.1667, 0.4445], ["C", 0.8333, 0.5, 0.4445], ["C", 0.0, 0.8333, 0.4445], ["C", 0.0, 0.3333, 0.4445], ["Si", 0.1667, 0.6667, 0.4059], ["Si", 0.3333, 0.0, 0.4059], ["Si", 0.1667, 0.1667, 0.4059], ["Si", 0.3333, 0.5, 0.4059], ["Si", 0.5, 0.8333, 0.4059], ["Si", 0.5, 0.3333, 0.4059], ["Si", 0.6667, 0.6667, 0.4059], ["Si", 0.8333, 0.0, 0.4059], ["Si", 0.6667, 0.1667, 0.4059], ["Si", 0.8333, 0.5, 0.4059], ["Si", 0.0, 0.8333, 0.4059], ["Si", 0.0, 0.3333, 0.4059], ["C", 1.0, 0.5, 0.3932], ["C", 0.1667, 0.8333, 0.3932], ["C", 0.0, 0.0, 0.3932], ["C", 0.1667, 0.3333, 0.3932], ["C", 0.3333, 0.6667, 0.3932], ["C", 0.3333, 0.1667, 0.3932], ["C", 0.5, 0.5, 0.3932], ["C", 0.6667, 0.8333, 0.3932], ["C", 0.5, 1.0, 0.3932], ["C", 0.6667, 0.3333, 0.3932], ["C", 0.8333, 0.6667, 0.3932], ["C", 0.8333, 0.1667, 0.3932], ["Si", 1.0, 0.5, 0.3544], ["Si", 0.1667, 0.8333, 0.3544], ["Si", 0.0, 0.0, 0.3544], ["Si", 0.1667, 0.3333, 0.3544], ["Si", 0.3333, 0.6667, 0.3544], ["Si", 0.3333, 0.1667, 0.3544], ["Si", 0.5, 0.5, 0.3544], ["Si", 0.6667, 0.8333, 0.3544], ["Si", 0.5, 1.0, 0.3544], ["Si", 0.6667, 0.3333, 0.3544], ["Si", 0.8333, 0.6667, 0.3544], ["Si", 0.8333, 0.1667, 0.3544], ["C", 0.1667, 0.6667, 0.3415], ["C", 0.3333, 0.0, 0.3415], ["C", 0.1667, 0.1667, 0.3415], ["C", 0.3333, 0.5, 0.3415], ["C", 0.5, 0.8333, 0.3415], ["C", 0.5, 0.3333, 0.3415], ["C", 0.6667, 0.6667, 0.3415], ["C", 0.8333, 0.0, 0.3415], ["C", 0.6667, 0.1667, 0.3415], ["C", 0.8333, 0.5, 0.3415], ["C", 0.0, 0.8333, 0.3415], ["C", 0.0, 0.3333, 0.3415], ["H", 0.1667, 0.6667, 0.3197], ["H", 0.3333, 0.0, 0.3197], ["H", 0.1667, 0.1667, 0.3197], ["H", 0.3333, 0.5, 0.3197], ["H", 0.5, 0.8333, 0.3197], ["H", 0.5, 0.3333, 0.3197], ["H", 0.6667, 0.6667, 0.3197], ["H", 0.8333, 0.0, 0.3197], ["H", 0.6667, 0.1667, 0.3197], ["H", 0.8333, 0.5, 0.3197], ["H", 0.0, 0.8333, 0.3197], ["H", 0.0, 0.3333, 0.3197], ["Si", 0.9968, 0.4996, 0.9994], ["Si", 0.1629, 0.834, 0.9981], ["Si", 0.9978, 0.0005, 0.9995], ["Si", 0.1689, 0.3382, 0.9978], ["Si", 0.3358, 0.6696, 0.0006], ["Si", 0.3364, 0.1641, 0.9979], ["Si", 0.4988, 0.5027, 0.0008], ["Si", 0.667, 0.8346, 0.0013], ["Si", 0.501, 0.0017, 0.0003], ["Si", 0.6673, 0.3354, 0.0009], ["Si", 0.8274, 0.6631, 0.9997], ["Si", 0.8352, 0.1719, 0.9998], ["C", 0.1655, 0.6681, 0.0112], ["C", 0.3311, 0.9974, 0.0124], ["C", 0.1684, 0.1681, 0.0107], ["C", 0.3324, 0.5014, 0.0131], ["C", 0.5012, 0.8361, 0.0135], ["C", 0.4988, 0.3338, 0.0124], ["C", 0.6658, 0.6677, 0.0138], ["C", 0.8339, 0.0036, 0.0124], ["C", 0.6674, 0.1687, 0.0131], ["C", 0.8329, 0.5009, 0.0134], ["C", 0.9968, 0.8325, 0.012], ["C", 0.0022, 0.3359, 0.0125], ["Si", 0.1663, 0.6671, 0.0508], ["Si", 0.3324, 0.9993, 0.051], ["Si", 0.1673, 0.1671, 0.0504], ["Si", 0.3328, 0.4998, 0.0514], ["Si", 0.5001, 0.8338, 0.0518], ["Si", 0.4994, 0.333, 0.0512], ["Si", 0.6666, 0.6667, 0.0518], ["Si", 0.8338, 0.001, 0.0513], ["Si", 0.667, 0.1671, 0.0515], ["Si", 0.8333, 0.5002, 0.0516], ["Si", 0.9996, 0.8331, 0.051], ["Si", 0.0007, 0.3339, 0.0511], ["C", 0.1667, 0.5, 0.0642], ["C", 0.3333, 0.8333, 0.0642], ["C", 0.1667, 1.0, 0.0642], ["C", 0.3333, 0.3333, 0.0642], ["C", 0.5, 0.6667, 0.0642], ["C", 0.5, 0.1667, 0.0642], ["C", 0.6667, 0.5, 0.0642], ["C", 0.8333, 0.8333, 0.0642], ["C", 0.6667, 1.0, 0.0642], ["C", 0.8333, 0.3333, 0.0642], ["C", 0.0, 0.6667, 0.0642], ["C", 0.0, 0.1667, 0.0642], ["Si", 0.1667, 0.5, 0.103], ["Si", 0.3333, 0.8333, 0.103], ["Si", 0.1667, 1.0, 0.103], ["Si", 0.3333, 0.3333, 0.103], ["Si", 0.5, 0.6667, 0.103], ["Si", 0.5, 0.1667, 0.103], ["Si", 0.6667, 0.5, 0.103], ["Si", 0.8333, 0.8333, 0.103], ["Si", 0.6667, 1.0, 0.103], ["Si", 0.8333, 0.3333, 0.103], ["Si", 0.0, 0.6667, 0.103], ["Si", 0.0, 0.1667, 0.103], ["C", 0.1667, 0.6667, 0.1159], ["C", 0.3333, 0.0, 0.1159], ["C", 0.1667, 0.1667, 0.1159], ["C", 0.3333, 0.5, 0.1159], ["C", 0.5, 0.8333, 0.1159], ["C", 0.5, 0.3333, 0.1159], ["C", 0.6667, 0.6667, 0.1159], ["C", 0.8333, 0.0, 0.1159], ["C", 0.6667, 0.1667, 0.1159], ["C", 0.8333, 0.5, 0.1159], ["C", 0.0, 0.8333, 0.1159], ["C", 0.0, 0.3333, 0.1159], ["Si", 0.1667, 0.6667, 0.1545], ["Si", 0.3333, 0.0, 0.1545], ["Si", 0.1667, 0.1667, 0.1545], ["Si", 0.3333, 0.5, 0.1545], ["Si", 0.5, 0.8333, 0.1545], ["Si", 0.5, 0.3333, 0.1545], ["Si", 0.6667, 0.6667, 0.1545], ["Si", 0.8333, 0.0, 0.1545], ["Si", 0.6667, 0.1667, 0.1545], ["Si", 0.8333, 0.5, 0.1545], ["Si", 0.0, 0.8333, 0.1545], ["Si", 0.0, 0.3333, 0.1545], ["C", 1.0, 0.5, 0.1672], ["C", 0.1667, 0.8333, 0.1672], ["C", 0.0, 0.0, 0.1672], ["C", 0.1667, 0.3333, 0.1672], ["C", 0.3333, 0.6667, 0.1672], ["C", 0.3333, 0.1667, 0.1672], ["C", 0.5, 0.5, 0.1672], ["C", 0.6667, 0.8333, 0.1672], ["C", 0.5, 1.0, 0.1672], ["C", 0.6667, 0.3333, 0.1672], ["C", 0.8333, 0.6667, 0.1672], ["C", 0.8333, 0.1667, 0.1672], ["Si", 1.0, 0.5, 0.206], ["Si", 0.1667, 0.8333, 0.206], ["Si", 0.0, 0.0, 0.206], ["Si", 0.1667, 0.3333, 0.206], ["Si", 0.3333, 0.6667, 0.206], ["Si", 0.3333, 0.1667, 0.206], ["Si", 0.5, 0.5, 0.206], ["Si", 0.6667, 0.8333, 0.206], ["Si", 0.5, 1.0, 0.206], ["Si", 0.6667, 0.3333, 0.206], ["Si", 0.8333, 0.6667, 0.206], ["Si", 0.8333, 0.1667, 0.206], ["C", 0.1667, 0.6667, 0.2188], ["C", 0.3333, 0.0, 0.2188], ["C", 0.1667, 0.1667, 0.2188], ["C", 0.3333, 0.5, 0.2188], ["C", 0.5, 0.8333, 0.2188], ["C", 0.5, 0.3333, 0.2188], ["C", 0.6667, 0.6667, 0.2188], ["C", 0.8333, 0.0, 0.2188], ["C", 0.6667, 0.1667, 0.2188], ["C", 0.8333, 0.5, 0.2188], ["C", 0.0, 0.8333, 0.2188], ["C", 0.0, 0.3333, 0.2188], ["H", 0.1667, 0.6667, 0.2407], ["H", 0.3333, 0.0, 0.2407], ["H", 0.1667, 0.1667, 0.2407], ["H", 0.3333, 0.5, 0.2407], ["H", 0.5, 0.8333, 0.2407], ["H", 0.5, 0.3333, 0.2407], ["H", 0.6667, 0.6667, 0.2407], ["H", 0.8333, 0.0, 0.2407], ["H", 0.6667, 0.1667, 0.2407], ["H", 0.8333, 0.5, 0.2407], ["H", 0.0, 0.8333, 0.2407], ["H", 0.0, 0.3333, 0.2407], ["O", 0.0537, 0.4906, 0.7326], ["Nb", 0.4868, 0.1239, 0.9382], ["O", 0.0463, 0.1478, 0.8706], ["O", 0.5227, 0.6417, 0.7564], ["O", 0.6359, 0.5609, 0.8742], ["Nb", 0.6507, 0.4875, 0.9412], ["O", 0.5679, 0.8364, 0.7228], ["O", 0.1452, 0.8379, 0.9642], ["Nb", 0.4479, 0.511, 0.8831], ["O", 0.0523, 0.9511, 0.7369], ["O", 0.4721, 0.9299, 0.8599], ["O", 0.9456, 0.2441, 0.6972], ["Nb", 0.6353, 0.9223, 0.625], ["O", 0.3129, 0.6727, 0.593], ["Ga", 0.4787, 0.1234, 0.7682], ["O", 0.8306, 0.5287, 0.7259], ["O", 0.2037, 0.7465, 0.886], ["Ga", 0.9393, 0.8299, 0.7091], ["Ga", 0.1951, 0.4132, 0.93], ["O", 0.3579, 0.3524, 0.8597], ["O", 0.4514, 0.7945, 0.639], ["O", 0.159, 0.3273, 0.5941], ["O", 0.4538, 0.8164, 0.7996], ["Ga", 0.9864, 0.5605, 0.7026], ["O", 0.887, 0.3682, 0.6369], ["O", 0.9824, 0.1873, 0.6464], ["Nb", 0.5563, 0.632, 0.7183], ["O", 0.5527, 0.8521, 0.9178], ["O", 0.2293, 0.05, 0.6906], ["O", 0.3554, 0.8333, 0.6896], ["O", 0.9777, 0.4872, 0.9661], ["Nb", 0.3405, 0.6341, 0.672], ["O", 0.6106, 0.1577, 0.7019], ["Nb", 0.5094, 0.7078, 0.943], ["O", 0.353, 0.1489, 0.9651], ["O", 0.2886, 0.9265, 0.6405], ["Nb", 0.6637, 0.3585, 0.7202], ["O", 0.9452, 0.9733, 0.6867], ["O", 0.2061, 0.8089, 0.8271], ["O", 0.4279, 0.6646, 0.8685], ["Nb", 0.8591, 0.3325, 0.9401], ["O", 0.7589, 0.8649, 0.6381], ["Ga", 0.8783, 0.7949, 0.627], ["O", 0.3317, 0.6014, 0.9172], ["Nb", 0.21, 0.1722, 0.8802], ["O", 0.8012, 0.5013, 0.918], ["O", 0.3239, 0.5366, 0.7098], ["O", 0.3041, 0.5004, 0.6449], ["Ga", 0.225, 0.8866, 0.6769], ["O", 0.509, 0.011, 0.967], ["O", 0.0528, 0.9434, 0.6405], ["O", 0.2891, 0.3486, 0.9074], ["Nb", 0.0929, 0.1172, 0.667], ["O", 0.3983, 0.9808, 0.9132], ["O", 0.5053, 0.5161, 0.9673], ["Ga", 0.9929, 0.1689, 0.6096], ["O", 0.825, 0.1476, 0.5945], ["O", 0.1779, 0.8523, 0.5933], ["Nb", 0.1264, 0.3874, 0.7169], ["O", 0.842, 0.6793, 0.594], ["O", 0.2225, 0.0188, 0.863], ["O", 0.6695, 0.3393, 0.9669], ["O", 0.8082, 0.3976, 0.6844], ["O", 0.335, 0.1612, 0.5925], ["Nb", 0.3932, 0.8018, 0.8907], ["Nb", 0.199, 0.1291, 0.7272], ["O", 0.5149, 0.3134, 0.9245], ["O", 0.0005, 0.0126, 0.5933], ["O", 0.9339, 0.6976, 0.8595], ["O", 0.6532, 0.8398, 0.5914], ["O", 0.3475, 0.1538, 0.7482], ["O", 0.751, 0.72, 0.7159], ["O", 0.1754, 0.3498, 0.965], ["Ga", 0.3249, 0.8267, 0.6125], ["O", 0.6589, 0.8255, 0.9679], ["Ga", 0.8214, 0.6372, 0.8886], ["O", 0.6819, 0.1958, 0.9238], ["Ga", 0.3242, 0.3868, 0.6188], ["O", 0.852, 0.6217, 0.6422], ["O", 0.1433, 0.2644, 0.7427], ["Nb", 0.8469, 0.4914, 0.6165], ["O", 0.636, 0.2867, 0.7552], ["O", 0.4993, 0.9801, 0.5953], ["O", 0.999, 0.5313, 0.5922], ["O", 0.5377, 0.4336, 0.7143], ["Ga", 0.1207, 0.821, 0.8607], ["Ga", 0.5068, 0.9653, 0.7127], ["O", 0.4762, 0.4853, 0.5955], ["O", 0.8413, 0.1913, 0.9663], ["Nb", 0.5564, 0.836, 0.7648], ["Nb", 0.3991, 0.9158, 0.8237], ["O", 0.0078, 0.3555, 0.9185], ["O", 0.9859, 0.9887, 0.9656], ["O", 0.1688, 0.0564, 0.9166], ["O", 0.9127, 0.7903, 0.9148], ["O", 0.7354, 0.9491, 0.772], ["O", 0.1283, 0.5395, 0.681], ["O", 0.4497, 0.0848, 0.8041], ["O", 0.5279, 0.6736, 0.68], ["O", 0.4697, 0.965, 0.7507], ["Nb", 0.0521, 0.9079, 0.9389], ["Nb", 0.8276, 0.2463, 0.6692], ["O", 0.0418, 0.7507, 0.6922], ["O", 0.8044, 0.641, 0.9666], ["O", 0.3557, 0.679, 0.9675], ["O", 0.2482, 0.2081, 0.637], ["O", 0.2002, 0.2598, 0.6934], ["Ga", 0.2204, 0.029, 0.6183], ["O", 0.5821, 0.6012, 0.9209], ["O", 0.6851, 0.0813, 0.6504], ["O", 0.6858, 0.3651, 0.5943]]}, "structure_after_r2scan": {"lattice_angstrom": [[9.228, 5.328, 0.0], [-9.228, 5.328, 0.0], [0.0, 0.0, 48.902]], "sites_fractional": [["Si", 0.9993, 0.5029, 0.5601], ["Si", 0.1667, 0.8353, 0.56], ["Si", 0.9992, 0.9998, 0.5594], ["Si", 0.167, 0.3325, 0.5601], ["Si", 0.3289, 0.6653, 0.5604], ["Si", 0.3333, 0.1648, 0.5602], ["Si", 0.4967, 0.4961, 0.5615], ["Si", 0.6635, 0.8306, 0.558], ["Si", 0.4999, 0.995, 0.5612], ["Si", 0.666, 0.3353, 0.5607], ["Si", 0.8334, 0.6691, 0.5608], ["Si", 0.8289, 0.1607, 0.5607], ["C", 0.164, 0.6674, 0.5472], ["C", 0.3352, 0.9995, 0.5478], ["C", 0.1669, 0.1667, 0.5472], ["C", 0.3316, 0.4993, 0.5481], ["C", 0.4967, 0.8306, 0.5467], ["C", 0.4993, 0.3318, 0.5478], ["C", 0.6645, 0.663, 0.5479], ["C", 0.8324, 0.9988, 0.5466], ["C", 0.6649, 0.1659, 0.549], ["C", 0.8322, 0.501, 0.5476], ["C", 0.9998, 0.834, 0.5477], ["C", 0.9979, 0.3321, 0.549], ["Si", 0.1661, 0.667, 0.5088], ["Si", 0.3341, 0.9999, 0.509], ["Si", 0.1669, 0.1668, 0.5087], ["Si", 0.3331, 0.4999, 0.5092], ["Si", 0.4988, 0.8327, 0.5086], ["Si", 0.5, 0.333, 0.5091], ["Si", 0.666, 0.6652, 0.5091], ["Si", 0.8334, 0.0001, 0.5085], ["Si", 0.666, 0.1662, 0.5094], ["Si", 0.833, 0.5004, 0.509], ["Si", 0.9999, 0.8333, 0.5089], ["Si", 0.9997, 0.333, 0.5093], ["C", 0.1667, 0.5, 0.4961], ["C", 0.3333, 0.8333, 0.4961], ["C", 0.1667, 1.0, 0.4961], ["C", 0.3333, 0.3333, 0.4961], ["C", 0.5, 0.6667, 0.4961], ["C", 0.5, 0.1667, 0.4961], ["C", 0.6667, 0.5, 0.4961], ["C", 0.8333, 0.8333, 0.4961], ["C", 0.6667, 1.0, 0.4961], ["C", 0.8333, 0.3333, 0.4961], ["C", 0.0, 0.6667, 0.4961], ["C", 0.0, 0.1667, 0.4961], ["Si", 0.1667, 0.5, 0.4574], ["Si", 0.3333, 0.8333, 0.4574], ["Si", 0.1667, 1.0, 0.4574], ["Si", 0.3333, 0.3333, 0.4574], ["Si", 0.5, 0.6667, 0.4574], ["Si", 0.5, 0.1667, 0.4574], ["Si", 0.6667, 0.5, 0.4574], ["Si", 0.8333, 0.8333, 0.4574], ["Si", 0.6667, 1.0, 0.4574], ["Si", 0.8333, 0.3333, 0.4574], ["Si", 0.0, 0.6667, 0.4574], ["Si", 0.0, 0.1667, 0.4574], ["C", 0.1667, 0.6667, 0.4445], ["C", 0.3333, 0.0, 0.4445], ["C", 0.1667, 0.1667, 0.4445], ["C", 0.3333, 0.5, 0.4445], ["C", 0.5, 0.8333, 0.4445], ["C", 0.5, 0.3333, 0.4445], ["C", 0.6667, 0.6667, 0.4445], ["C", 0.8333, 0.0, 0.4445], ["C", 0.6667, 0.1667, 0.4445], ["C", 0.8333, 0.5, 0.4445], ["C", 0.0, 0.8333, 0.4445], ["C", 0.0, 0.3333, 0.4445], ["Si", 0.1667, 0.6667, 0.4059], ["Si", 0.3333, 0.0, 0.4059], ["Si", 0.1667, 0.1667, 0.4059], ["Si", 0.3333, 0.5, 0.4059], ["Si", 0.5, 0.8333, 0.4059], ["Si", 0.5, 0.3333, 0.4059], ["Si", 0.6667, 0.6667, 0.4059], ["Si", 0.8333, 0.0, 0.4059], ["Si", 0.6667, 0.1667, 0.4059], ["Si", 0.8333, 0.5, 0.4059], ["Si", 0.0, 0.8333, 0.4059], ["Si", 0.0, 0.3333, 0.4059], ["C", 1.0, 0.5, 0.3932], ["C", 0.1667, 0.8333, 0.3932], ["C", 0.0, 0.0, 0.3932], ["C", 0.1667, 0.3333, 0.3932], ["C", 0.3333, 0.6667, 0.3932], ["C", 0.3333, 0.1667, 0.3932], ["C", 0.5, 0.5, 0.3932], ["C", 0.6667, 0.8333, 0.3932], ["C", 0.5, 1.0, 0.3932], ["C", 0.6667, 0.3333, 0.3932], ["C", 0.8333, 0.6667, 0.3932], ["C", 0.8333, 0.1667, 0.3932], ["Si", 1.0, 0.5, 0.3544], ["Si", 0.1667, 0.8333, 0.3544], ["Si", 0.0, 0.0, 0.3544], ["Si", 0.1667, 0.3333, 0.3544], ["Si", 0.3333, 0.6667, 0.3544], ["Si", 0.3333, 0.1667, 0.3544], ["Si", 0.5, 0.5, 0.3544], ["Si", 0.6667, 0.8333, 0.3544], ["Si", 0.5, 1.0, 0.3544], ["Si", 0.6667, 0.3333, 0.3544], ["Si", 0.8333, 0.6667, 0.3544], ["Si", 0.8333, 0.1667, 0.3544], ["C", 0.1667, 0.6667, 0.3415], ["C", 0.3333, 0.0, 0.3415], ["C", 0.1667, 0.1667, 0.3415], ["C", 0.3333, 0.5, 0.3415], ["C", 0.5, 0.8333, 0.3415], ["C", 0.5, 0.3333, 0.3415], ["C", 0.6667, 0.6667, 0.3415], ["C", 0.8333, 0.0, 0.3415], ["C", 0.6667, 0.1667, 0.3415], ["C", 0.8333, 0.5, 0.3415], ["C", 0.0, 0.8333, 0.3415], ["C", 0.0, 0.3333, 0.3415], ["H", 0.1667, 0.6667, 0.3197], ["H", 0.3333, 0.0, 0.3197], ["H", 0.1667, 0.1667, 0.3197], ["H", 0.3333, 0.5, 0.3197], ["H", 0.5, 0.8333, 0.3197], ["H", 0.5, 0.3333, 0.3197], ["H", 0.6667, 0.6667, 0.3197], ["H", 0.8333, 0.0, 0.3197], ["H", 0.6667, 0.1667, 0.3197], ["H", 0.8333, 0.5, 0.3197], ["H", 0.0, 0.8333, 0.3197], ["H", 0.0, 0.3333, 0.3197], ["Si", 0.9971, 0.4983, 0.9998], ["Si", 0.1644, 0.8334, 0.9989], ["Si", 0.9979, 0.9987, 0.9995], ["Si", 0.1695, 0.3378, 0.9977], ["Si", 0.3367, 0.6687, 0.0014], ["Si", 0.337, 0.1636, 0.998], ["Si", 0.4996, 0.5017, 0.0011], ["Si", 0.667, 0.8339, 0.0018], ["Si", 0.5012, 0.001, 0.0006], ["Si", 0.667, 0.3348, 0.0013], ["Si", 0.8278, 0.6621, 1.0], ["Si", 0.8352, 0.1716, 0.9999], ["C", 0.166, 0.6671, 0.0115], ["C", 0.3319, 0.9974, 0.0126], ["C", 0.1684, 0.1673, 0.0103], ["C", 0.333, 0.5001, 0.0132], ["C", 0.5016, 0.8361, 0.0138], ["C", 0.4987, 0.333, 0.0126], ["C", 0.6663, 0.6673, 0.0139], ["C", 0.8344, 0.0031, 0.0122], ["C", 0.6675, 0.1682, 0.0131], ["C", 0.8333, 0.5002, 0.0135], ["C", 0.9973, 0.8315, 0.0121], ["C", 0.0028, 0.3349, 0.0126], ["Si", 0.1663, 0.6668, 0.0509], ["Si", 0.3327, 0.9993, 0.0511], ["Si", 0.1673, 0.167, 0.0503], ["Si", 0.3328, 0.4994, 0.0515], ["Si", 0.5002, 0.8339, 0.0519], ["Si", 0.4992, 0.3328, 0.0513], ["Si", 0.6666, 0.6665, 0.0519], ["Si", 0.8338, 0.0009, 0.0513], ["Si", 0.6669, 0.167, 0.0515], ["Si", 0.8333, 0.5, 0.0516], ["Si", 0.9995, 0.8328, 0.051], ["Si", 0.0008, 0.3337, 0.0511], ["C", 0.1667, 0.5, 0.0642], ["C", 0.3333, 0.8333, 0.0642], ["C", 0.1667, 1.0, 0.0642], ["C", 0.3333, 0.3333, 0.0642], ["C", 0.5, 0.6667, 0.0642], ["C", 0.5, 0.1667, 0.0642], ["C", 0.6667, 0.5, 0.0642], ["C", 0.8333, 0.8333, 0.0642], ["C", 0.6667, 1.0, 0.0642], ["C", 0.8333, 0.3333, 0.0642], ["C", 0.0, 0.6667, 0.0642], ["C", 0.0, 0.1667, 0.0642], ["Si", 0.1667, 0.5, 0.103], ["Si", 0.3333, 0.8333, 0.103], ["Si", 0.1667, 1.0, 0.103], ["Si", 0.3333, 0.3333, 0.103], ["Si", 0.5, 0.6667, 0.103], ["Si", 0.5, 0.1667, 0.103], ["Si", 0.6667, 0.5, 0.103], ["Si", 0.8333, 0.8333, 0.103], ["Si", 0.6667, 1.0, 0.103], ["Si", 0.8333, 0.3333, 0.103], ["Si", 0.0, 0.6667, 0.103], ["Si", 0.0, 0.1667, 0.103], ["C", 0.1667, 0.6667, 0.1159], ["C", 0.3333, 0.0, 0.1159], ["C", 0.1667, 0.1667, 0.1159], ["C", 0.3333, 0.5, 0.1159], ["C", 0.5, 0.8333, 0.1159], ["C", 0.5, 0.3333, 0.1159], ["C", 0.6667, 0.6667, 0.1159], ["C", 0.8333, 0.0, 0.1159], ["C", 0.6667, 0.1667, 0.1159], ["C", 0.8333, 0.5, 0.1159], ["C", 0.0, 0.8333, 0.1159], ["C", 0.0, 0.3333, 0.1159], ["Si", 0.1667, 0.6667, 0.1545], ["Si", 0.3333, 0.0, 0.1545], ["Si", 0.1667, 0.1667, 0.1545], ["Si", 0.3333, 0.5, 0.1545], ["Si", 0.5, 0.8333, 0.1545], ["Si", 0.5, 0.3333, 0.1545], ["Si", 0.6667, 0.6667, 0.1545], ["Si", 0.8333, 0.0, 0.1545], ["Si", 0.6667, 0.1667, 0.1545], ["Si", 0.8333, 0.5, 0.1545], ["Si", 0.0, 0.8333, 0.1545], ["Si", 0.0, 0.3333, 0.1545], ["C", 1.0, 0.5, 0.1672], ["C", 0.1667, 0.8333, 0.1672], ["C", 0.0, 0.0, 0.1672], ["C", 0.1667, 0.3333, 0.1672], ["C", 0.3333, 0.6667, 0.1672], ["C", 0.3333, 0.1667, 0.1672], ["C", 0.5, 0.5, 0.1672], ["C", 0.6667, 0.8333, 0.1672], ["C", 0.5, 1.0, 0.1672], ["C", 0.6667, 0.3333, 0.1672], ["C", 0.8333, 0.6667, 0.1672], ["C", 0.8333, 0.1667, 0.1672], ["Si", 1.0, 0.5, 0.206], ["Si", 0.1667, 0.8333, 0.206], ["Si", 0.0, 0.0, 0.206], ["Si", 0.1667, 0.3333, 0.206], ["Si", 0.3333, 0.6667, 0.206], ["Si", 0.3333, 0.1667, 0.206], ["Si", 0.5, 0.5, 0.206], ["Si", 0.6667, 0.8333, 0.206], ["Si", 0.5, 1.0, 0.206], ["Si", 0.6667, 0.3333, 0.206], ["Si", 0.8333, 0.6667, 0.206], ["Si", 0.8333, 0.1667, 0.206], ["C", 0.1667, 0.6667, 0.2188], ["C", 0.3333, 0.0, 0.2188], ["C", 0.1667, 0.1667, 0.2188], ["C", 0.3333, 0.5, 0.2188], ["C", 0.5, 0.8333, 0.2188], ["C", 0.5, 0.3333, 0.2188], ["C", 0.6667, 0.6667, 0.2188], ["C", 0.8333, 0.0, 0.2188], ["C", 0.6667, 0.1667, 0.2188], ["C", 0.8333, 0.5, 0.2188], ["C", 0.0, 0.8333, 0.2188], ["C", 0.0, 0.3333, 0.2188], ["H", 0.1667, 0.6667, 0.2407], ["H", 0.3333, 0.0, 0.2407], ["H", 0.1667, 0.1667, 0.2407], ["H", 0.3333, 0.5, 0.2407], ["H", 0.5, 0.8333, 0.2407], ["H", 0.5, 0.3333, 0.2407], ["H", 0.6667, 0.6667, 0.2407], ["H", 0.8333, 0.0, 0.2407], ["H", 0.6667, 0.1667, 0.2407], ["H", 0.8333, 0.5, 0.2407], ["H", 0.0, 0.8333, 0.2407], ["H", 0.0, 0.3333, 0.2407], ["O", 0.105, 0.4721, 0.7272], ["Nb", 0.4857, 0.117, 0.9379], ["O", 0.0517, 0.1535, 0.8723], ["O", 0.5541, 0.6333, 0.7543], ["O", 0.6599, 0.5406, 0.8765], ["Nb", 0.6518, 0.4849, 0.9417], ["O", 0.6205, 0.8376, 0.7233], ["O", 0.1496, 0.8367, 0.9648], ["Nb", 0.4698, 0.4891, 0.8829], ["O", 0.1253, 0.9298, 0.7415], ["O", 0.4849, 0.9036, 0.8577], ["O", 0.009, 0.2324, 0.692], ["Nb", 0.6466, 0.9234, 0.6233], ["O", 0.3116, 0.6653, 0.5932], ["Ga", 0.5427, 0.135, 0.7673], ["O", 0.9226, 0.5931, 0.7323], ["O", 0.2177, 0.7394, 0.8829], ["Ga", 0.9953, 0.7962, 0.7174], ["Ga", 0.1983, 0.4173, 0.9299], ["O", 0.3752, 0.327, 0.8607], ["O", 0.4632, 0.7846, 0.6372], ["O", 0.1633, 0.3192, 0.5949], ["O", 0.4603, 0.7917, 0.797], ["Ga", 0.0681, 0.565, 0.6989], ["O", 0.8565, 0.3529, 0.6417], ["O", 0.9709, 0.1642, 0.6456], ["Nb", 0.6117, 0.6474, 0.7168], ["O", 0.561, 0.8496, 0.9179], ["O", 0.3268, 0.0458, 0.6974], ["O", 0.4114, 0.8304, 0.6887], ["O", 0.9778, 0.4851, 0.9665], ["Nb", 0.3919, 0.6241, 0.6672], ["O", 0.6987, 0.1396, 0.6993], ["Nb", 0.511, 0.7063, 0.9438], ["O", 0.3547, 0.1473, 0.9652], ["O", 0.2974, 0.9197, 0.6403], ["Nb", 0.7661, 0.4171, 0.7246], ["O", 0.0283, 0.9731, 0.6948], ["O", 0.2345, 0.8272, 0.8255], ["O", 0.4418, 0.6408, 0.8713], ["Nb", 0.8615, 0.3346, 0.94], ["O", 0.7637, 0.8619, 0.6381], ["Ga", 0.8759, 0.7823, 0.6278], ["O", 0.3227, 0.6148, 0.9194], ["Nb", 0.2104, 0.1638, 0.8815], ["O", 0.8108, 0.4901, 0.9202], ["O", 0.3726, 0.5227, 0.7061], ["O", 0.3609, 0.4796, 0.644], ["Ga", 0.2806, 0.8844, 0.6776], ["O", 0.5077, 0.0078, 0.9672], ["O", 0.0463, 0.9318, 0.6419], ["O", 0.2966, 0.3583, 0.9069], ["Nb", 0.0942, 0.1127, 0.6691], ["O", 0.3982, 0.971, 0.9134], ["O", 0.5078, 0.5133, 0.9674], ["Ga", 0.9943, 0.16, 0.6091], ["O", 0.8258, 0.1411, 0.5946], ["O", 0.1794, 0.8495, 0.594], ["Nb", 0.1875, 0.3644, 0.7159], ["O", 0.8426, 0.6706, 0.5946], ["O", 0.2063, 0.0036, 0.8647], ["O", 0.6664, 0.34, 0.9673], ["O", 0.8768, 0.4062, 0.6923], ["O", 0.3297, 0.1644, 0.5939], ["Nb", 0.3991, 0.7805, 0.8912], ["Nb", 0.2563, 0.107, 0.7271], ["O", 0.5169, 0.3139, 0.924], ["O", 0.0036, 0.0059, 0.5933], ["O", 0.9497, 0.6724, 0.8592], ["O", 0.6606, 0.8329, 0.5908], ["O", 0.4073, 0.1686, 0.7504], ["O", 0.8064, 0.7441, 0.7172], ["O", 0.1792, 0.3521, 0.9648], ["Ga", 0.3301, 0.8207, 0.6122], ["O", 0.6592, 0.8237, 0.9683], ["Ga", 0.8478, 0.6218, 0.8897], ["O", 0.6802, 0.1921, 0.9248], ["Ga", 0.3366, 0.3495, 0.6157], ["O", 0.8431, 0.6083, 0.6433], ["O", 0.1929, 0.2492, 0.7427], ["Nb", 0.8383, 0.4768, 0.6177], ["O", 0.709, 0.2954, 0.7542], ["O", 0.5019, 0.9756, 0.5952], ["O", 0.9926, 0.5132, 0.5941], ["O", 0.6236, 0.4578, 0.7153], ["Ga", 0.1328, 0.8123, 0.8585], ["Ga", 0.5561, 0.9586, 0.7114], ["O", 0.4852, 0.4798, 0.5944], ["O", 0.8406, 0.1919, 0.9665], ["Nb", 0.584, 0.823, 0.7655], ["Nb", 0.4273, 0.9072, 0.8219], ["O", 0.0106, 0.3555, 0.9186], ["O", 0.9845, 0.9811, 0.9656], ["O", 0.1768, 0.0623, 0.9186], ["O", 0.9309, 0.78, 0.9147], ["O", 0.7554, 0.9214, 0.7776], ["O", 0.1904, 0.5592, 0.6729], ["O", 0.5107, 0.0845, 0.8029], ["O", 0.5836, 0.6834, 0.6787], ["O", 0.5283, 0.9752, 0.749], ["Nb", 0.0597, 0.9063, 0.9396], ["Nb", 0.8406, 0.2229, 0.6717], ["O", 0.0996, 0.7479, 0.6925], ["O", 0.8034, 0.6389, 0.9668], ["O", 0.3597, 0.6777, 0.9684], ["O", 0.2432, 0.1863, 0.639], ["O", 0.2502, 0.2401, 0.6926], ["Ga", 0.2112, 0.0119, 0.6191], ["O", 0.5814, 0.5975, 0.921], ["O", 0.6943, 0.0758, 0.6487], ["O", 0.68, 0.3541, 0.5948]]}, "definitions": "The barrier for holes is the channel's valence edge less the insulator's, and that for electrons is the insulator's conduction edge less the channel's. By our own rule, the glass's valence edge passes over one filled level for every 20 anions, which in oxides usually puts it 0.2 to 0.7 eV under the highest, and with nitrogen can put it further. Its conduction edge passes over up to as many empty levels that are spread over fewer than ten atoms.", "run_times": ["r²SCAN and HSE06 on the channel's crystal (8 atoms): 8 s on 16 vCPUs (Intel Xeon).", "melt, quench and vibrations of the glass with PET-MAD, 6 runs (105 atoms): 1,709 to 2,204 s each on 4 vCPUs (AMD EPYC, Intel Xeon).", "r²SCAN relaxation of the glass in the DFT code, 6 runs (105 atoms): 209 to 713 s each on 16 vCPUs (AMD EPYC).", "levels of the glass in the DFT code, once with HSE06 and twice with dielectric-dependent PBE0, 6 runs (105 atoms): 362 to 730 s each on 16 vCPUs (AMD EPYC, Intel Xeon).", "melt and quench of the insulator on the channel with PET-MAD, 10 runs (279 atoms): 1,047 to 1,952 s each on 16 vCPUs (AMD EPYC, Intel Xeon).", "r²SCAN relaxation of the stack in the DFT code, 10 runs (375 atoms): 314 to 676 s each on 16 vCPUs (AMD EPYC, Intel Xeon)."]}